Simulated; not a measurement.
{"formula": "Ba2TeF2", "space_group": "I4/mmm", "property": "lattice thermal conductivity", "of": {"temperature_K": 600}, "method": {"name": "the phonons' Boltzmann equation with three-phonon, four-phonon and isotope scattering, and wave-like tunnelling between branches, on forces from r²SCAN+rVV10", "program": "The DFT code, phono3py 4.13 and FourPhonon 1.3, with our own scripts for the force constants", "known_error": "In our test of r²SCAN near 300 K on 7 crystals with such strongly damped phonons, it was typically a factor of 1.4 from the measured value, and mostly too low."}, "notes": ["The crystal is taken as perfectly ordered, and any mixing of its elements on one kind of site, as in a solid solution, would usually lower the conductivity, and greatly if their masses differ widely.", "The conductivity is a mean over directions, for the perfect lattice as it is at 0 K, whether or not that survives to this temperature.", "The force constants were fitted to the forces in 102 randomly displaced supercells, with Born charges found by perturbation theory with r²SCAN.", "The strongest bonds set the cubic forces' share, which says little of a loosely held atom.", "The carriers' medians are weighted by the heat that each mode carries, and that of the free path needn't be the product of the other two. These medians follow whichever modes still carry the heat, so more scattering can raise them.", "Branches are counted from the lowest at each wavevector.", "The phonons' mesh has 2,890 wavevectors, and a listed mode's share of the heat is that of all its equivalent wavevectors together. The modes nearest Γ also stand for the longer waves that the mesh misses, so their shares, and those of the lowest frequencies, depend on the mesh. The four-phonon rates are sampled at random, so the lifetime and share of a mode that is scattered mostly that way can be far off.", "Tunnelling between branches is in the conductivity, and is left out of the shares of the heat and of the medians.", "The grains' walls are taken to scatter every phonon. The values by axis within one grain have the bulk crystal's tunnelling.", "Wavevectors q are in the reciprocal axes of the conventional cell.", "The values leave out spin–orbit coupling.", "The remaining notes are on the crystal's structure and ground state.", "The gap in r²SCAN+rVV10 is typically 20 to 30% too narrow, by our tests.", "With spin–orbit coupling a gap in r²SCAN+rVV10 is usually too narrow, so it needn't be nearer the real one than the gap without."], "caution": "Some of these results are doubtful; see the notes after them.", "values": {"conductivity_W_per_m_K": 1.9, "conductivity_by_axis_W_per_m_K": {"a": 2.2, "b": 2.2, "c": 1.3}, "isotopically_pure_conductivity_W_per_m_K": 1.9, "conductivity_in_100_nm_grains_W_per_m_K": 1.5, "conductivity_by_axis_within_one_100_nm_grain_W_per_m_K": {"a": 1.8, "b": 1.8, "c": 0.94}, "frequency_below_which_heat_is_carried_in_100_nm_grains_cm-1": {"50%": 59, "90%": 125}, "percent_of_heat_by_the_lowest_three_branches_in_100_nm_grains": 67, "lattice_thermal_diffusivity_mm2_per_s": 1.2, "isochoric_heat_capacity_MJ_per_m3_K": 1.55, "heat_carriers": {"median_free_path_nm": 9.3, "median_speed_km_per_s": 1.8, "median_lifetime_ps": 4.9, "percent_of_heat_capacity_that_carries_half_the_heat": 2.7}, "frequency_below_which_heat_is_carried_cm-1": {"50%": 50, "90%": 104}, "percent_of_heat_by_frequency_cm-1": {"0 to 25": 25, "25 to 50": 25, "50 to 75": 26, "75 to 100": 14, "100 to 125": 3, "125 to 150": 1, "150 to 175": 0, "175 to 200": 0, "200 to 225": 2, "225 to 250": 2, "over 250": 3}, "percent_of_heat_by_branch": {"1": 15, "2": 35, "3": 24, "4": 5, "5": 5, "6": 4, "7 to 15": 13}, "modes_that_carry_the_most_heat": [{"branch": 2, "at": "q = (1/17, 0, 1/5)", "equivalent_wavevectors": 8, "frequency_cm-1": 13, "speed_km_per_s": 2.0, "lifetime_ps": 210, "percent_of_heat": 6.6}, {"branch": 2, "at": "q = (1/17, 1/17, 0)", "equivalent_wavevectors": 4, "frequency_cm-1": 16, "speed_km_per_s": 2.4, "lifetime_ps": 200, "percent_of_heat": 4.5}, {"branch": 3, "at": "q = (1/17, 0, 0)", "equivalent_wavevectors": 4, "frequency_cm-1": 18, "speed_km_per_s": 3.9, "lifetime_ps": 61, "percent_of_heat": 4.1}, {"branch": 3, "at": "q = (0, 0, 1/5)", "equivalent_wavevectors": 2, "frequency_cm-1": 16, "speed_km_per_s": 3.4, "lifetime_ps": 64, "percent_of_heat": 1.8}, {"branch": 3, "at": "q = (1/17, 0, 1/5)", "equivalent_wavevectors": 8, "frequency_cm-1": 24, "speed_km_per_s": 3.6, "lifetime_ps": 11, "percent_of_heat": 1.1}, {"branch": 2, "at": "q = (2/17, 0, 2/5)", "equivalent_wavevectors": 8, "frequency_cm-1": 26, "speed_km_per_s": 1.8, "lifetime_ps": 54, "percent_of_heat": 1.0}, {"branch": 3, "at": "q = (2/17, 1/17, 0)", "equivalent_wavevectors": 8, "frequency_cm-1": 37, "speed_km_per_s": 3.6, "lifetime_ps": 11, "percent_of_heat": 0.9}, {"branch": 3, "at": "q = (2/17, 0, 0)", "equivalent_wavevectors": 4, "frequency_cm-1": 35, "speed_km_per_s": 3.7, "lifetime_ps": 18, "percent_of_heat": 0.8}], "heat_capacity_weighted_anharmonic_linewidth_percent_of_frequency": 4.1, "cubic_forces_at_classical_thermal_displacements_percent_of_harmonic": 30, "four_phonon_percent_of_heat_carrying_phonons_scattering": 20, "tunnelling_percent_of_conductivity": 6}, "structure": {"cell": {"a": 4.364, "c": 13.847}, "sites": [["Ba", "4e", 0, 0, 0.3568], ["Te", "2a", 0, 0, 0], ["F", "4d", 0, 0.5, 0.25]], "relaxed_in": "r²SCAN+rVV10", "starting_structure": "a calculated one from the Alexandria database"}, "ground_state": {"method": "r²SCAN+rVV10", "program": "dft", "energy_above_hull_meV_per_atom": 0, "magnetic_order": "none"}, "notes_on_the_results": {"notes": ["The conductivity would be 29% higher without four-phonon scattering, and 3% lower in the relaxation-time approximation.", "Our own correction for the longest sound waves, which phono3py's mesh samples poorly, gives 8% of the conductivity.", "Tunnelling isn't calculated again for the mean values without four-phonon scattering, with one isotope of each element and in grains, but is held at 0.12 W/(m K).", "By the fitted force constants, the lowest optical mode at Γ is 83 cm⁻¹, moving the atoms mostly perpendicular to c, with 62% of its kinetic energy on Ba and 35% on Te; and the lowest mode of the waves that double the cell, at the zone-boundary point q = (0, 0, 1), is 38 cm⁻¹, moving the atoms mostly perpendicular to c, with 89% of its kinetic energy on Ba and 11% on F. Under 40 cm⁻¹ the fit can be off by tens of cm⁻¹, and can hide a weak instability.", "At 600 K its phonons are strongly damped. Heat then also shifts their frequencies, which is left out, and can change the value by a third or more.", "A separate calculation of its harmonic spectrum, by frozen waves, found no imaginary mode at its own wavevectors."]}, "run_times": {"this_property": ["Drawing of randomly displaced supercells: 1 s on 4 vCPUs (Intel Xeon).", "r²SCAN+rVV10 single point, 84 runs: from 10 s (20 atoms, 6 k-points) to 28 s (30 atoms, 6 k-points) on 4 vCPUs (AMD EPYC), summing to 22 min.", "r²SCAN+rVV10 single point, 22 runs (30 atoms): from 7 s to 11 s (both of those: 2×2×2 k-mesh) on 16 vCPUs (AMD EPYC), summing to 3.5 min.", "r²SCAN DFPT permittivity and Born charges with their ground state (5 atoms, 147 k-points, further k-points of its own for the field's response): 33 s on 4 vCPUs (AMD EPYC).", "phono3py and FourPhonon, phonon Boltzmann transport with three-phonon scattering and randomly sampled four-phonon processes, after a fit of force constants to given forces (5 atoms, 2,890 three-phonon q-points): 2.5 min on 16 vCPUs (AMD EPYC).", "Together these used 3.1 vCPU-hours."]}}